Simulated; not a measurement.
{"formula": "VMn2Ru3", "space_group": "P4/mmm", "property": "Mössbauer parameters", "of": {"nucleus": "99Ru"}, "method": {"name": "r²SCAN", "program": "dft", "known_error": "In our tests its isomer shifts missed 11 measured ones by 0.06 mm/s on average, of a range of 1.9."}, "notes": ["The parameters are for atoms at rest. Velocities are for the γ ray of 89.4 keV. The coupling is eQVzz, for the excited level's tabulated quadrupole moment Q of +231 mb (Stone, IAEA, INDC(NDS)-0833, 2021). A site's number counts its element's sites in the structure's order.", "The hyperfine field rests on the calculated magnetic order, leaves out its orbital and dipolar parts, which can be as large, and isn't given as a value. In our tests on two oxides, with parallel spins, it was 0.9 and 2.9 times the measured one.", "The isomer shift is against Ru metal, from the density at the nucleus by a straight line that is fitted to the measured shifts of 11 sites. Four of those are complex ions, which we calculated in salts of our own choice. We haven't compared this nucleus's calculated couplings with measured ones.", "The gradients are those of the magnetic state, whose order, uneven filling of the orbitals or slight distortion can give a site a gradient or an asymmetry that the structure's symmetry forbids.", "The remaining notes are on the crystal's structure and ground state.", "r²SCAN can give a metal moments that are too large, or that the real one lacks, and can choose the wrong order.", "r²SCAN's large moments on Mn made several metals' volumes over 5% too large in our tests."], "caution": "Some of these results are doubtful; see the notes after them.", "structure": {"cell": {"a": 3.006, "c": 8.969}, "sites": [["V", "1a", 0, 0, 0], ["Mn", "2g", 0, 0, 0.3359], ["Ru", "1d", 0.5, 0.5, 0.5], ["Ru", "2h", 0.5, 0.5, 0.159]], "relaxed_in": "r²SCAN", "starting_structure": "a calculated one from the Alexandria database"}, "values": {"sites": {"Ru1": {"isomer_shift_mm_per_s": -0.11, "quadrupole_coupling_mm_per_s": -0.01, "contact_hyperfine_field_T": null}, "Ru2": {"isomer_shift_mm_per_s": -0.03, "quadrupole_coupling_mm_per_s": -0.18, "Vzz_1e21_V_per_m2": -2.35, "asymmetry": 0, "Vzz_axis": "along c (towards a neighbouring Ru)", "contact_hyperfine_field_T": null}}, "mean_isomer_shift_mm_per_s": -0.06}, "ground_state": {"method": "r²SCAN", "program": "dft", "energy_above_hull_meV_per_atom": 0, "magnetic_order": "antiferromagnetic"}, "notes_on_the_results": {"notes": ["At Ru1, a coarser mesh of k-points changes the quadrupole coupling by 0.01 mm/s.", "So its gradient, in 10²¹ V/m², isn't given as a value: Vzz = −0.179 along c and η = 0.", "At Ru1 the calculation gives a contact hyperfine field of size 42.9 T.", "At Ru2, a coarser mesh of k-points changes the quadrupole coupling by 0.01 mm/s.", "At Ru2 the calculation gives a contact hyperfine field of size 19.6 T.", "By Löwdin's projections, Ru1's d orbitals hold 7.47 electrons, and dxy + dx²−y² − (dxz + dyz)/2 − dz² is −0.07, with z along the axis of Vzz; Ru2's d orbitals hold 7.43 electrons, and dxy + dx²−y² − (dxz + dyz)/2 − dz² is −0.03, with z along the axis of Vzz. These counts move charge from anions to cations, so they compare only between sites with like neighbours, and to about 0.03 electron. A positive imbalance makes Vzz more positive, but uneven p orbitals, which aren't counted, often outweigh it."]}, "run_times": {"this_property": ["r²SCAN single point with electric field gradients, 2 runs (12 atoms, spin-polarised): 13 s (512 k-points) and 47 s (1,156 k-points) on 16 vCPUs (AMD EPYC).", "r²SCAN single point (12 atoms, 512 k-points, spin-polarised): 28 s on 16 vCPUs (AMD EPYC).", "Together these used 23 vCPU-minutes."]}}